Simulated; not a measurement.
{"formula": "FePdPtZn", "space_group": "I-4m2", "property": "Bader charges", "method": {"name": "r²SCAN, with Bader's analysis of the density", "program": "our DFT code", "known_error": "In our tests on over 100 crystals, our DFT code's and VASP's mean charges of an element differed by 0.01 e in the median, and by about 0.3 e at most, in perchlorates, where our DFT code's match a calculation with all the electrons."}, "notes": ["A Bader charge is not an oxidation state: in a salt it's usually smaller, and in an alloy it also counts how the atoms share the space.", "Our own script averages the atoms' charges, and gives any maximum of the density on a bond between two like atoms of a non-metal or metalloid to those atoms.", "Electrons between the atoms, as in an electride, count as an atom's unless the density has a maximum there.", "The values leave out spin–orbit coupling.", "The remaining notes are on the crystal's structure and ground state.", "r²SCAN puts the magnetic metals Cr, Fe and Co too low in energy beside many of their compounds, so one that has been made can seem unstable, most of all where that element is among its competing phases.", "r²SCAN can give a metal moments that are too large, or that the real one lacks, and can choose the wrong order."], "values": {"mean_charges_e": {"Fe": 0.82, "Pd": -0.4, "Pt": -0.92, "Zn": 0.51}, "mean_basin_volumes_Å3": {"Fe": 10.4, "Pd": 15.9, "Pt": 19.0, "Zn": 10.7}}, "structure": {"cell": {"a": 3.991, "c": 7.031}, "sites": [["Fe", "2a", 0, 0, 0], ["Pd", "2c", 0, 0.5, 0.25], ["Pt", "2d", 0, 0.5, 0.75], ["Zn", "2b", 0, 0, 0.5]], "relaxed_in": "r²SCAN", "starting_structure": "a calculated one from the Alexandria database"}, "ground_state": {"method": "r²SCAN", "program": "our DFT code", "energy_above_hull_meV_per_atom": 44, "magnetic_order": "ferromagnetic"}, "notes_on_the_results": {"notes": ["The remaining notes are on the crystal's structure and ground state.", "The crystal's relaxation began in space group F-43m with 4 atoms in the primitive cell, and didn't keep that symmetry."]}, "run_times": {"this_property": ["Our DFT code, r²SCAN single point with Bader charges (16 atoms, 1,024 k-points, spin-polarised): 2.3 min on 16 vCPUs (AMD EPYC)."]}}